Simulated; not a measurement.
{"formula": "Mg14FeSb", "space_group": "P-6m2", "property": "magnetic ground state among collinear orders", "method": {"name": "r²SCAN", "program": "dft", "known_error": "On metals of V to Ni other than oxides and halides in our tests, it told rightly whether a magnet has a net moment or is an antiferromagnet in 82 of 96, made strong magnets' net moments 14% too large on average, and gave moments to 13 of 22 that have no magnetic order. Its competing phases and elements may have used any of our builds. Put on one zero, their energies agreed within 0.13 meV per atom in nine of ten, but about one magnetic run in fifty ended in another state."}, "notes": ["The moments are spins alone, and a site's is that within a sphere whose radius is about 0.4 of its atom's shortest bond.", "A label such as Mg2 counts that element's sites, in the structure's order.", "The values with spin–orbit coupling rest on a further run, with no atom moved and the spins started along c. All the others leave it out.", "Moments that are too large can reverse the polarisation's sign, as they do in iron.", "r²SCAN puts the magnetic metals Cr, Fe and Co too low in energy beside many of their compounds, so one that has been made can seem unstable, most of all where that element is among its competing phases.", "In our tests r²SCAN made most magnetic metals' net moments too large, a few by over half. A weak moment can be several times too large, and even a large one may not be real."], "caution": "Some of these results are doubtful; see the notes after them.", "values": {"magnetic_order": "ferromagnetic", "kind_of_order_is_decided_in_this_method": false, "net_moment_μB_per_formula_unit": 2.93, "magnetisation_T": 0.098, "site_moments_μB": {"Mg2": -0.03, "Fe": 3.16}, "spin_polarisation_at_fermi_level_percent": -8, "with_spin_orbit": {"sizes_of_spin_moments_μB": {"Fe": 3.13}, "net_spin_moment_μB_per_formula_unit": 2.64}, "without_it_on_the_same_k_points": {"sizes_of_spin_moments_μB": {"Fe": 3.13}, "net_spin_moment_μB_per_formula_unit": 2.65}, "list_of_orders_from_another_structure_or_filling": [{"order": "spins opposed in 2/3 of the Fe–Fe pairs at 6.28 Å and none at 10.11 Å", "energy_meV_per_magnetic_atom": -28}, {"order": "spins opposed in none of the Fe–Fe pairs at 6.28 Å and all at 10.11 Å", "energy_meV_per_magnetic_atom": -11.1}, {"order": "spins opposed in 2/3 of the Fe–Fe pairs at 6.28 Å and all at 10.11 Å", "energy_meV_per_magnetic_atom": -1.7}, {"order": "parallel spins", "energy_meV_per_magnetic_atom": 0}]}, "structure": {"cell": {"a": 6.282, "c": 10.146}, "sites": [["Mg", "2g", 0, 0, 0.2506], ["Mg", "3j", 0.8341, 0.1659, 0], ["Mg", "3k", 0.8333, 0.1667, 0.5], ["Mg", "6n", 0.498, 0.502, 0.2419], ["Fe", "1c", "1/3", "2/3", 0], ["Sb", "1d", "1/3", "2/3", 0.5]], "relaxed_in": "r²SCAN", "starting_structure": "a calculated one from the Alexandria database"}, "ground_state": {"method": "r²SCAN", "program": "dft", "energy_above_hull_meV_per_atom": 117}, "notes_on_the_results": {"notes": ["By their coarse meshes of k-points, the list's energies can be several meV off.", "The polarisation is averaged over about 0.1 eV, and is negative since it favours the minority spin.", "The magnetic order is undecided, since an order that lay near or below parallel spins in rougher runs has no final run on this structure. The values are for the lowest that has one.", "This is the lowest state found from five collinear starts. The list's distances and energies, per Fe, are from rougher runs with fewer k-points, on the structure to which parallel spins first relaxed. With the two compared states relaxed and with the full k-points, the best other state lies 32 meV per Fe higher. The list leaves out the state without moments, which lies at +1331.", "Parallel spins gain 33 meV per Fe by a distortion that changes the crystal's symmetry, to which an opposed order led.", "A distortion to a lower symmetry strains the crystal by up to 0.4% and shifts atoms by up to 0.02 Å, which is averaged out in the structure that is given.", "Another order, which lay 11.1 meV per Fe below parallel spins in the rougher runs, has no final run on this state's structure. So their lead may be smaller.", "The list is from before parallel spins gained 33 meV per Fe, so its differences hold much of that gain, and aren't couplings of the spins."]}}